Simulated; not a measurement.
{"formula": "GaTe", "space_group": "R3m", "property": "phonon spectrum", "method": {"name": "harmonic phonons by finite displacements in r²SCAN+rVV10", "program": "The DFT code for the forces and phonopy 4.13 for the interpolation, with our own scripts for the force constants and sums", "known_error": "In our tests of r²SCAN on insulators without moments, the highest optical frequency at Γ, without any longitudinal shift, was typically 1.3% from the measured one (91 crystals) and the entropy at 298 K 1.2% (62), with nine in ten within about 6 and 4%, but one soft polar mode was 30% too low."}, "notes": ["The force constants are from frozen waves at 8 distinct wavevectors, on a superlattice that is at least 16 Å across.", "The LO–TO splitting is from Born charges and ε∞ found by perturbation theory with r²SCAN.", "The sums over the modes are given whether or not the crystal survives to each temperature, and leave out anharmonicity and thermal expansion.", "An instability between the calculated wavevectors could be missed, as could a weak one to a uniform strain.", "The Debye temperature is that of a Debye spectrum with the same mean frequency, and can lie far from the usual one, which rests on the sound waves.", "The dispersion's lines are in the reciprocal axes of the conventional cell, and run from Γ up to the wave that doubles the primitive cell. A point with * is interpolated, which is least sure for the lowest branches, and can make a real mode imaginary. At ζ = 0 the longitudinal modes have their shift for that direction.", "Wavevectors q are in the reciprocal axes of the conventional cell.", "The values leave out spin–orbit coupling.", "The remaining notes are on the crystal's structure and ground state.", "Without spin–orbit coupling, a narrow gap in r²SCAN+rVV10 of a compound of Sb, Te, Hg or Tl can be too wide as well as too narrow."], "structure": {"cell": {"a": 4.071, "c": 25.381}, "sites": [["Ga", "3a", 0, 0, 0], ["Ga", "3a", 0, 0, 0.0956], ["Te", "3a", 0, 0, 0.2839], ["Te", "3a", 0, 0, 0.4785]], "relaxed_in": "r²SCAN+rVV10", "starting_structure": "a calculated one from the Alexandria database"}, "values": {"has_imaginary_modes": false, "highest_frequency_cm-1": 287, "optical_frequencies_at_gamma_cm-1": [47, 47, 103, 176, 176, 181, 181, 197, 287], "frequencies_at_zone_boundary_cm-1": {"q = (0, 0, 3/2)": [17, 17, 30, 45, 45, 98, 175, 175, 182, 182, 201, 287], "q = (1/2, 0, 1/2)": [48, 55, 60, 71, 95, 127, 170, 171, 176, 196, 199, 280], "q = (0, 1/2, 1)": [51, 53, 63, 70, 98, 126, 170, 170, 177, 195, 202, 279]}, "dispersion_cm-1": {"(ζ, 0, 0)": {"ζ = 0": [0, 0, 0, 47, 47, 103, 176, 176, 181, 197, 203, 287], "ζ = 3/8*": [48, 55, 63, 70, 94, 118, 165, 171, 176, 198, 199, 279], "ζ = 3/4": [37, 42, 63, 64, 91, 104, 162, 171, 177, 197, 200, 281], "ζ = 9/8*": [27, 30, 44, 53, 67, 97, 174, 174, 180, 191, 197, 285], "ζ = 3/2": [51, 53, 63, 70, 98, 126, 170, 170, 177, 195, 202, 279]}, "(ζ, ζ, 0)": {"ζ = 0": [0, 0, 0, 47, 47, 103, 176, 176, 181, 197, 203, 287], "ζ = 1/6*": [42, 57, 65, 76, 87, 103, 161, 174, 179, 193, 199, 279], "ζ = 1/4": [56, 58, 77, 92, 94, 114, 161, 175, 180, 188, 192, 277], "ζ = 1/3*": [50, 64, 85, 96, 100, 116, 159, 176, 182, 186, 187, 276], "ζ = 1/2": [51, 53, 63, 70, 98, 126, 170, 170, 177, 195, 202, 279]}, "(0, 0, ζ)": {"ζ = 0": [0, 0, 0, 47, 47, 103, 176, 176, 181, 181, 201, 287], "ζ = 3/8*": [6, 6, 11, 47, 47, 103, 176, 176, 181, 181, 201, 287], "ζ = 3/4*": [12, 12, 21, 46, 46, 101, 176, 176, 182, 182, 201, 287], "ζ = 9/8*": [16, 16, 27, 46, 46, 99, 175, 175, 182, 182, 201, 287], "ζ = 3/2": [17, 17, 30, 45, 45, 98, 175, 175, 182, 182, 201, 287]}}, "density_of_states": {"bin_width_cm-1": 20, "percent_of_modes": [0, 3, 15, 12, 12, 5, 2, 0, 23, 17, 2, 0, 0, 6, 3]}, "mean_frequency_cm-1": 135, "mean_frequency_by_element_cm-1": {"Ga": 161, "Te": 109}, "debye_temperature_of_the_mean_frequency_K": 259, "widest_gap_cm-1": 73, "branch_groups": [{"branches": 6, "range_cm-1": [0, 127], "kinetic_energy_percent": {"Te": 69, "Ga": 31}}, {"branches": 5, "range_cm-1": [159, 203], "kinetic_energy_percent": {"Ga": 64, "Te": 36}}, {"branches": 1, "range_cm-1": [276, 287], "kinetic_energy_percent": {"Ga": 94}}], "zero_point_energy_meV_per_atom": 25.1, "vibrational_free_energy_meV_per_atom": {"50 K": 24, "100 K": 18, "200 K": -7, "298 K": -44, "600 K": -199, "1000 K": -465}, "vibrational_entropy_J_per_K_mol_atoms": {"50 K": 6.7, "100 K": 16.6, "200 K": 30.9, "298 K": 40.2, "600 K": 57.3, "1000 K": 69.9}, "isochoric_heat_capacity_J_per_K_mol_atoms": {"50 K": 10.3, "100 K": 18.0, "200 K": 22.7, "298 K": 23.9, "600 K": 24.7, "1000 K": 24.8}, "isochoric_specific_heat_at_298_K_J_per_g_K": 0.242, "mean_on_site_force_constant_N_per_m": {"Ga": 130, "Te": 112}, "rms_displacement_along_one_axis_at_298_K_Å": {"Ga": 0.119, "Te": 0.113}, "rms_displacement_along_one_axis_at_0_K_Å": {"Ga": 0.046, "Te": 0.041}, "rms_displacement_by_axis_at_298_K_Å": {"Ga": {"c": 0.129, "perpendicular to c": 0.114}, "Te": {"c": 0.127, "perpendicular to c": 0.106}}}, "measured": ["Measured on GaTe (monoclinic, C2/m): Debye temperature 158 K.", "Measured on GaTe (C2/m): heat capacity 11.816 cal/(mol K), or 24.719 J/(K·mol of atoms) (298 K).", "Measured on GaTe (C2/m): heat capacity 49.4 J/(mol K) (298 K).", "Measured on GaTe (C2/m): heat capacity 48.96 J/(mol K) (298.15 K, adiabatic calorimetry).", "Measured on GaTe (monoclinic layered, C2/m): highest zone-centre phonon 283 cm⁻¹ (single crystal, 300 K, micro-Raman).", "Measured on GaTe (monoclinic layered, C2/m): highest zone-centre phonon 280 cm⁻¹ (300 K, Raman spectroscopy).", "Measured on GaTe (C2/m): standard entropy 85.4 J/(mol K) (298 K, calorimetry).", "Measured on GaTe (C2/m): standard entropy 80.7 J/(mol K) (298 K, low-temperature calorimetry)."], "ground_state": {"method": "r²SCAN+rVV10", "program": "dft", "energy_above_hull_meV_per_atom": 0, "magnetic_order": "none"}, "notes_on_the_results": {"notes": ["The optical frequencies at Γ are without the shift of the longitudinal modes, which takes none above the highest.", "The zone's boundary is listed only where a wave doubles the cell. The softest mode there has 64% of its kinetic energy on Te and 36% on Ga, and moves the atoms mostly perpendicular to c."]}, "run_times": {"this_property": ["r²SCAN+rVV10 single point (4 atoms, 512 k-points): 15 s on 4 vCPUs (Intel Xeon).", "r²SCAN+rVV10 single point, 56 runs: from 8 s (4 atoms, 512 k-points) to 79 s (16 atoms, 128 k-points) on 16 vCPUs (Intel Xeon), summing to 32 min.", "r²SCAN DFPT permittivity and Born charges with their ground state (4 atoms, 242 k-points, 512-point k-mesh for the density and further k-points of its own for the field's response): 96 s on 4 vCPUs (AMD EPYC).", "phonopy, phonon spectrum and thermal properties from given force constants (4 atoms): 2 s on 4 vCPUs (Intel Xeon).", "phonopy, phonon density of states from given force constants (4 atoms): 1 s on 4 vCPUs (Intel Xeon).", "phonopy, phonon dispersion from given force constants (4 atoms): 1 s on 4 vCPUs (Intel Xeon).", "Together these used 8.6 vCPU-hours."]}}